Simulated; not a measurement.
{"material": "amorphous SiO₂/largely crystalline HfO₂ with an oxide layer of 75% In and 25% V", "family": "dipole layers between amorphous silica and largely crystalline hafnia", "design": {"dopant": "In", "codopant": "V", "share": 25}, "added_cations_1e14_per_cm2": {"In": 5.44, "V": 1.81}, "method": "Learned potentials made this structure. NEP89 quenched the two films, and PET-MAD relaxed them, and then, with every mass set to 25 u, melted the middle of the stack at 5000 K, held it at 3200 K for 4.5 ps, cooled it to 1400 K in 9 ps and then to 100 K, and relaxed it. r²SCAN at 500 eV (PAW, Γ point, dipole correction) then relaxed it for up to 12 steps, towards 0.12 eV/Å. Atoms tagged 0 stayed where the potentials put them, and those tagged 2 moved as one body. The undoped stacks' and crystalline oxides' values were calculated beforehand in the DFT code, with the same PAW files. A threshold shift is the vacuum step of a blank, which is the same stack with a layer of HfO₂, less this stack's.", "check_against_measurements": "This method missed its check: for six elements, differences between mean shifts were 0.32 V off, where 0.25 was allowed and predicting no change gives 0.44. That supports a large change's direction, and not its size. The other quantities are unchecked. No measured shift was compared for In. No measured shift was compared for V.", "limits": "There is no silicon channel, gate metal or fixed charge, and the layer was put at the interface by hand. The potentials have no explicit long-range electrostatics. PET-MAD's energies favour large dipoles more than r²SCAN's do, so it probably exaggerates differences between layers. The slab's free faces can set its gap. The melt's height is fixed by an assumed volume for each oxide, which the added thickness mostly repeats.", "note": "This is one small glass. Its step scatters from glass to glass by 0.6 to 1.2 V, depending on the layer, so only the mean of many is a prediction. A state's shares are as the DFT code divides it among the atoms, and another division would give other shares.", "zero_of_the_shifts": "The blank only adds HfO₂ to HfO₂, which should shift nothing, yet its vacuum step lies 0.26 ± 0.05 V from that of the stack with no layer, for an unknown cause. So the zero of these shifts is unsure by about that much, and those from the blank were mostly more negative than the measured ones. This layer's mean shift is negative from the blank and positive from the stack with no layer, so the calculation doesn't show which way it moves a threshold.", "threshold_shift_of_all_cells_V": {"mean": -0.093, "standard_error": 0.066, "cells": 123, "mean_from_the_stack_with_no_layer": 0.174}, "r2SCAN": {"vacuum_step_hafnia_less_silica_eV": 0.013, "slab_gap_eV": 1.346, "highest_filled_state_shares": {"O": 0.95, "Si": 0.0, "Hf": 0.04, "In": 0.0, "V": 0.0}, "lowest_empty_state_shares": {"O": 0.28, "Si": 0.02, "Hf": 0.0, "In": 0.0, "V": 0.7}, "threshold_shift_V": -1.409, "largest_force_left_eV_per_angstrom": 0.072, "dopants": {"In": {"effective_coordination_number": 4.89, "oxygen_bond_angstrom": 2.116, "share_of_its_oxygens_on_Si": 0.21, "share_of_its_oxygens_on_Hf": 0.75}, "V": {"effective_coordination_number": 3.81, "oxygen_bond_angstrom": 1.703, "share_of_its_oxygens_on_Si": 0.62, "share_of_its_oxygens_on_Hf": 0.0}}, "Si_O_Si_bridges": 42, "oxygens_on_one_Si": 12, "O_O_bonds": 0}, "structure_from_the_learned_potentials": {"cell_angstrom": [10.5, 10.5, 29.0], "elements": "O O Si O Si O O O O O Si Si O O O O O O O Si O O Si O O O O O Si O O O O Si O Si O Si O O Si O O O Si O O O Si O Si Si Si Si Si O O O O O O O O O Si Si Si Si O Si O Si O O O Hf O O O O O O O Hf Hf O O O O O Hf Hf O O O O O O Hf Hf O O Hf O Hf O O Hf Hf O Hf Hf O O Hf O Hf O O Hf O O O O O O Hf O Hf O O Hf O O O Hf O Hf Hf O O Hf Hf O O O O O In O In In O O V O V O O In O O O In In O", "tags": "1110110010000111110001001100101010111010100110110100000000110000011111112122121211122221112122111121111112211221122212222121222211221112112221121111111111111111111111", "positions_angstrom": [[10.426, 0.061, 12.059], [10.336, 4.656, 9.54], [2.174, 0.526, 9.446], [2.556, 7.418, 8.644], [10.451, 1.473, 11.336], [0.338, 2.011, 15.312], [2.048, 0.667, 7.817], [3.734, 3.728, 5.883], [1.632, 9.532, 9.794], [0.396, 8.59, 7.599], [4.088, 7.032, 8.294], [5.14, 9.681, 6.764], [4.251, 5.845, 7.206], [2.581, 3.481, 11.689], [2.62, 1.936, 13.743], [6.597, 4.986, 12.34], [0.168, 7.305, 9.874], [1.176, 5.697, 11.628], [7.866, 5.01, 7.494], [4.957, 4.532, 6.568], [5.914, 10.472, 7.966], [8.276, 10.44, 9.192], [1.022, 4.642, 8.457], [4.654, 8.32, 7.504], [6.411, 1.308, 10.312], [6.159, 9.062, 10.072], [7.579, 8.41, 7.795], [7.849, 2.363, 8.234], [7.936, 5.513, 16.654], [9.134, 9.117, 5.722], [1.157, 1.547, 10.21], [1.551, 3.405, 7.545], [7.216, 4.263, 9.893], [1.189, 8.236, 8.947], [4.943, 9.042, 14.618], [10.404, 5.891, 10.655], [5.274, 7.735, 12.216], [7.139, 3.821, 8.314], [3.79, 5.692, 11.758], [9.204, 5.132, 5.351], [2.494, 4.969, 11.073], [6.347, 9.361, 5.689], [3.873, 10.435, 6.091], [2.363, 4.906, 9.444], [4.474, 8.995, 13.017], [7.524, 7.031, 5.608], [7.198, 6.832, 10.628], [0.117, 2.623, 12.519], [2.306, 0.413, 6.233], [3.719, 0.674, 10.026], [7.704, 5.474, 5.946], [7.001, 9.549, 8.789], [0.225, 5.644, 5.739], [2.143, 3.384, 6.003], [7.676, 8.526, 6.169], [5.615, 3.677, 7.784], [6.231, 4.824, 5.539], [2.024, 1.841, 5.5], [4.849, 6.804, 9.679], [9.046, 1.924, 10.64], [0.423, 7.21, 5.283], [0.58, 5.734, 7.333], [1.295, 9.807, 5.568], [1.266, 4.502, 5.174], [0.193, 8.676, 6.008], [5.819, 7.622, 10.674], [7.56, 5.326, 11.058], [7.895, 1.454, 9.622], [9.086, 5.53, 11.506], [5.011, 0.89, 11.026], [4.76, 2.171, 11.968], [3.578, 2.833, 12.778], [9.104, 6.923, 21.991], [6.945, 4.25, 16.111], [7.354, 9.675, 23.765], [5.607, 8.386, 23.385], [3.915, 0.214, 20.158], [2.108, 4.403, 21.801], [10.416, 7.579, 13.502], [3.858, 1.993, 23.824], [7.311, 5.646, 20.201], [7.882, 1.199, 15.276], [3.676, 6.744, 16.606], [9.11, 3.144, 23.389], [0.356, 0.559, 22.29], [5.612, 4.394, 21.804], [0.36, 1.993, 23.818], [2.908, 8.891, 12.907], [3.761, 3.014, 20.106], [10.401, 3.005, 19.727], [9.105, 8.387, 23.383], [5.7, 9.969, 19.566], [3.851, 9.677, 23.759], [7.355, 7.235, 23.812], [8.734, 1.977, 17.575], [7.34, 0.443, 20.164], [4.005, 5.885, 20.256], [2.091, 1.825, 18.505], [7.356, 5.804, 22.285], [6.942, 2.32, 16.745], [5.517, 4.732, 18.459], [1.83, 4.94, 18.262], [4.222, 8.649, 16.934], [0.36, 0.471, 20.163], [2.092, 10.336, 19.387], [3.853, 7.237, 23.811], [3.856, 4.432, 23.757], [0.815, 6.799, 18.493], [9.089, 1.312, 19.474], [0.351, 9.678, 23.756], [3.854, 5.806, 22.285], [1.906, 3.568, 19.703], [6.919, 8.311, 19.581], [7.36, 1.991, 23.826], [3.856, 0.559, 22.297], [0.358, 4.434, 23.752], [9.944, 7.644, 15.342], [5.61, 9.645, 21.806], [2.106, 6.925, 21.987], [5.61, 3.141, 23.392], [2.109, 1.673, 22.003], [1.66, 8.467, 18.926], [5.606, 6.919, 21.995], [0.942, 6.737, 16.388], [2.103, 9.649, 21.801], [9.108, 4.398, 21.802], [2.109, 3.145, 23.387], [5.609, 1.67, 22.01], [5.642, 3.381, 19.885], [6.065, 9.588, 17.336], [9.106, 1.674, 22.005], [7.357, 0.556, 22.298], [0.193, 5.718, 20.117], [1.312, 4.346, 14.408], [4.526, 8.261, 18.839], [2.105, 8.389, 23.38], [8.662, 6.105, 15.382], [5.622, 6.577, 19.47], [0.355, 5.808, 22.279], [7.36, 4.431, 23.76], [9.1, 9.648, 21.804], [9.001, 4.516, 19.701], [7.984, 8.558, 17.869], [0.356, 7.238, 23.807], [6.836, 6.636, 17.278], [7.704, 2.956, 19.852], [3.124, 10.204, 17.385], [5.123, 10.25, 12.2], [0.953, 9.302, 13.245], [3.669, 3.725, 16.334], [2.138, 5.101, 16.182], [6.548, 10.171, 15.226], [4.345, 3.976, 13.661], [9.52, 7.392, 17.914], [5.042, 5.431, 13.001], [0.377, 9.581, 15.306], [1.018, 2.748, 14.008], [5.359, 1.411, 15.823], [9.166, 10.132, 18.18], [9.639, 0.455, 16.2], [5.212, 6.22, 14.425], [8.879, 4.834, 17.751], [5.67, 1.846, 18.387], [5.102, 5.244, 16.421], [3.766, 1.788, 17.202], [8.244, 8.926, 15.806]]}, "structure_after_r2SCAN": {"cell_angstrom": [10.5, 10.5, 29.0], "elements": "O O Si O Si O O O O O Si Si O O O O O O O Si O O Si O O O O O Si O O O O Si O Si O Si O O Si O O O Si O O O Si O Si Si Si Si Si O O O O O O O O O Si Si Si Si O Si O Si O O O Hf O O O O O O O Hf Hf O O O O O Hf Hf O O O O O O Hf Hf O O Hf O Hf O O Hf Hf O Hf Hf O O Hf O Hf O O Hf O O O O O O Hf O Hf O O Hf O O O Hf O Hf Hf O O Hf Hf O O O O O In O In In O O V O V O O In O O O In In O", "tags": "1110110010000111110001001100101010111010100110110100000000110000011111112122121211122221112122111121111112211221122212222121222211221112112221121111111111111111111111", "positions_angstrom": [[10.312, 0.066, 11.93], [10.338, 4.654, 9.534], [2.139, 0.542, 9.44], [2.556, 7.418, 8.644], [10.382, 1.493, 11.26], [0.242, 2.078, 15.235], [2.048, 0.667, 7.817], [3.734, 3.728, 5.883], [1.624, 9.54, 9.783], [0.396, 8.59, 7.599], [4.088, 7.032, 8.294], [5.14, 9.681, 6.764], [4.251, 5.845, 7.206], [2.597, 3.452, 11.642], [2.567, 1.955, 13.723], [6.578, 4.962, 12.321], [0.175, 7.298, 9.869], [1.177, 5.668, 11.614], [7.866, 5.01, 7.494], [4.957, 4.532, 6.568], [5.914, 10.472, 7.966], [8.259, 10.452, 9.205], [1.022, 4.642, 8.457], [4.654, 8.32, 7.504], [6.358, 1.32, 10.284], [6.162, 9.05, 10.057], [7.579, 8.41, 7.795], [7.849, 2.363, 8.234], [7.717, 5.605, 16.392], [9.134, 9.117, 5.722], [1.092, 1.567, 10.142], [1.551, 3.405, 7.545], [7.198, 4.275, 9.881], [1.189, 8.236, 8.947], [4.693, 9.061, 14.487], [10.398, 5.887, 10.663], [5.2, 7.737, 12.146], [7.139, 3.821, 8.314], [3.777, 5.693, 11.702], [9.204, 5.132, 5.351], [2.488, 4.943, 11.049], [6.347, 9.361, 5.689], [3.873, 10.435, 6.091], [2.367, 4.905, 9.421], [4.324, 8.973, 12.884], [7.524, 7.031, 5.608], [7.211, 6.831, 10.652], [0.094, 2.629, 12.426], [2.306, 0.413, 6.233], [3.67, 0.733, 10.017], [7.704, 5.474, 5.946], [7.001, 9.549, 8.789], [0.225, 5.644, 5.739], [2.143, 3.384, 6.003], [7.676, 8.526, 6.169], [5.615, 3.677, 7.784], [6.231, 4.824, 5.539], [2.024, 1.841, 5.5], [4.89, 6.775, 9.64], [8.976, 1.988, 10.615], [0.423, 7.21, 5.283], [0.58, 5.734, 7.333], [1.295, 9.807, 5.568], [1.266, 4.502, 5.174], [0.193, 8.676, 6.008], [5.828, 7.609, 10.65], [7.557, 5.315, 11.065], [7.848, 1.463, 9.616], [9.085, 5.488, 11.5], [4.963, 0.92, 11.013], [4.762, 2.165, 12.007], [3.559, 2.834, 12.785], [8.818, 7.055, 21.712], [6.723, 4.321, 15.92], [7.069, 9.807, 23.486], [5.321, 8.518, 23.106], [3.636, 0.322, 19.878], [1.823, 4.535, 21.523], [10.224, 7.608, 13.262], [3.572, 2.125, 23.545], [7.072, 5.792, 19.931], [7.674, 1.294, 15.035], [3.449, 6.818, 16.346], [8.825, 3.276, 23.11], [0.07, 0.691, 22.012], [5.326, 4.526, 21.526], [0.074, 2.125, 23.539], [2.771, 8.865, 12.656], [3.491, 3.1, 19.867], [10.134, 3.122, 19.494], [8.819, 8.519, 23.105], [5.43, 10.096, 19.304], [3.566, 9.809, 23.48], [7.07, 7.367, 23.533], [8.513, 2.116, 17.321], [7.047, 0.587, 19.899], [3.7, 6.036, 19.984], [1.826, 1.91, 18.252], [7.07, 5.936, 22.006], [6.711, 2.388, 16.509], [5.271, 4.834, 18.28], [1.536, 5.041, 18.04], [3.966, 8.74, 16.673], [0.081, 0.576, 19.884], [1.812, 10.433, 19.129], [3.568, 7.369, 23.532], [3.57, 4.564, 23.478], [0.514, 6.914, 18.212], [8.817, 1.428, 19.224], [0.066, 9.81, 23.477], [3.569, 5.938, 22.006], [1.638, 3.641, 19.452], [6.654, 8.442, 19.307], [7.074, 2.123, 23.547], [3.571, 0.691, 22.018], [0.072, 4.566, 23.474], [9.672, 7.711, 15.101], [5.324, 9.777, 21.528], [1.821, 7.057, 21.708], [5.325, 3.273, 23.113], [1.823, 1.805, 21.724], [1.374, 8.574, 18.629], [5.32, 7.051, 21.716], [0.706, 6.822, 16.107], [1.818, 9.781, 21.522], [8.823, 4.53, 21.523], [1.823, 3.277, 23.108], [5.324, 1.802, 21.731], [5.371, 3.435, 19.656], [5.805, 9.696, 17.062], [8.821, 1.805, 21.726], [7.072, 0.688, 22.019], [-0.137, 5.905, 19.842], [1.221, 4.384, 14.223], [4.269, 8.369, 18.574], [1.819, 8.521, 23.102], [8.398, 6.166, 15.076], [5.348, 6.704, 19.262], [0.07, 5.94, 22.001], [7.075, 4.563, 23.481], [8.814, 9.78, 21.526], [8.734, 4.642, 19.436], [7.688, 8.658, 17.584], [0.071, 7.37, 23.528], [6.617, 6.714, 17.025], [7.437, 3.077, 19.558], [2.862, 10.294, 17.102], [5.044, 10.234, 12.131], [0.828, 9.284, 13.088], [3.438, 3.81, 16.174], [1.931, 5.211, 16.002], [6.313, 10.276, 14.96], [4.304, 4.014, 13.636], [9.287, 7.572, 17.509], [5.017, 5.439, 12.949], [0.142, 9.643, 15.084], [0.952, 2.772, 13.926], [5.135, 1.501, 15.53], [8.836, 10.253, 17.916], [9.412, 0.544, 15.971], [5.148, 6.311, 14.313], [8.718, 5.0, 17.481], [5.399, 1.921, 18.122], [4.879, 5.308, 16.282], [3.513, 1.848, 16.935], [7.972, 9.006, 15.51]]}, "run_times": ["melt and quench of 2 cells with the learned potential PET-MAD, 64 runs (166 atoms): 2,128 to 5,548 s each on 4 vCPUs (AMD EPYC, Intel Xeon).", "r²SCAN relaxation, 127 runs (166 atoms): 118 to 1,987 s each on 16 vCPUs (AMD EPYC, Intel Xeon).", "HSE06 single point, 4 runs (166 atoms): 522 to 996 s each on 16 vCPUs (AMD EPYC, Intel Xeon)."]}